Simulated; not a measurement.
{"formula": "Ba2GaGe3", "space_group": "Fmmm", "property": "plasma frequency and Fermi velocity", "method": {"name": "r²SCAN", "program": "The DFT code and BoltzTraP2 26.3.1", "known_error": "In our tests on 28 metals, its plasma frequencies missed the measured ones by 13% in the median and were mostly too high, most of all in the magnets Fe and FeSn, at 1.7 and 2.6 times the measured."}, "notes": ["BoltzTraP2 interpolated the bands from 280 irreducible k-points. The sums over the Fermi surface are at 300 K, without spin–orbit coupling. The plasma frequency is Drude's, unscreened. All electrons are taken to have one mean free path λ, which isn't calculated. Correlations that make electrons heavier are left out."], "values": {"plasma_frequency_eV": 3.62, "rms_fermi_velocity_1e5_m_per_s": 5.07, "resistivity_times_mean_free_path_1e-16_ohm_m2": 20.9, "lowest_plasma_frequency_eV": 1.89, "highest_plasma_frequency_eV": 4.52, "resistivity_times_mean_free_path_along_best_axis_1e-16_ohm_m2": 14.0, "resistivity_times_mean_free_path_along_worst_axis_1e-16_ohm_m2": 66.4}, "structure": {"cell": {"a": 8.844, "b": 10.026, "c": 15.101}, "sites": [["Ba", "8f", 0.25, 0.25, 0.25], ["Ba", "8h", 0, 0.2426, 0], ["Ga", "8i", 0, 0, 0.3346], ["Ge", "8i", 0, 0, 0.1682], ["Ge", "16n", 0.2442, 0, 0.4158]], "relaxed_in": "r²SCAN", "starting_structure": "a calculated one from the Alexandria database"}, "ground_state": {"method": "r²SCAN", "program": "dft", "energy_above_hull_meV_per_atom": 62, "magnetic_order": "none"}, "notes_on_the_results": {"notes": ["The plasma frequency is 4.52 eV along a, 3.90 along c and 1.89 along b, with a root mean square of 3.62. On their own k-mesh, these sums have 0.54 states per eV and atom at the Fermi level.", "The resistivity times λ is 14.0 × 10⁻¹⁶ Ω m² along a, 17.5 along c and 66.4 along b, with a harmonic mean of 20.9."]}, "run_times": {"this_property": ["r²SCAN single point with band energies, 5 runs (12 atoms, 147 k-points): from 9 s (bands at 50 k-points) to 34 s (bands at 320 k-points) on 16 vCPUs (AMD EPYC), summing to 1.8 min.", "BoltzTraP2, band interpolation and Boltzmann transport, 3 runs (12 atoms, 7 bands): from 6 s (50 irreducible k-points) to 7 s (280 irreducible k-points) on 4 vCPUs (AMD EPYC), summing to 19 s.", "Together these used 29 vCPU-minutes."]}}